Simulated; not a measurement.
{"formula": "Li2CeSnCl8", "space_group": "P-1", "property": "spin–orbit splittings at the band edges", "method": {"name": "r²SCAN with spin–orbit coupling", "program": "dft", "known_error": "In our tests on 11 semiconductors with no atom heavier than tellurium, r²SCAN's split-off energies were typically 5% under the measured ones (in Carrier and Wei, arXiv:cond-mat/0403409), while its gaps are usually too narrow, and its spin splittings have had only one test against measurement (Sakano et al., arXiv:1205.3005)."}, "notes": ["The bands, and so the gap, were made self-consistent with spin–orbit coupling, with no atom moved.", "The crystal has an inversion, which with time reversal keeps every level twofold, so no band's spins are split.", "Coordinates of k are in the reciprocal axes of the conventional cell."], "caution": "The crystal's structure or ground state is in some doubt; see the notes after the results.", "values": {"r²SCAN_gap_without_the_coupling_eV": 0.49, "r²SCAN_gap_with_the_coupling_eV": 0.4, "valence_top_at": "zone-boundary point k = (0.5, 0, −0.5)", "conduction_bottom_at": "zone-boundary point k = (0, 0.5, 0)", "valence_spin_splitting_meV": 0, "valence_spin_splitting_coefficient_α_eV_Å": 0, "conduction_spin_splitting_meV": 0, "conduction_spin_splitting_coefficient_α_eV_Å": 0}, "structure": {"cell": {"a": 6.295, "b": 6.461, "c": 8.416, "alpha": 107.67, "beta": 90.14, "gamma": 101.54}, "sites": [["Li", "2i", 0.4539, 0.6454, 0.6739], ["Ce", "1a", 0, 0, 0], ["Sn", "1b", 0, 0, 0.5], ["Cl", "2i", 0.1134, 0.7684, 0.1829], ["Cl", "2i", 0.0996, 0.7425, 0.702], ["Cl", "2i", 0.3869, 0.2511, 0.0518], ["Cl", "2i", 0.4108, 0.2608, 0.5594]], "relaxed_in": "r²SCAN+rVV10", "starting_structure": "a calculated one from the Alexandria database"}, "ground_state": {"method": "r²SCAN+rVV10", "program": "dft", "energy_above_hull_meV_per_atom": 128, "magnetic_order": "none"}, "notes_on_the_results": {"notes": ["Without the coupling, the conduction edge at the zone-boundary point k = (0, 0.5, 0) has three levels within 141 meV. With it, the second pair of levels there lies 148 meV higher than the first, and the third 231 meV higher. The closest fit to one threefold level has a split-off energy of 150 meV. That doesn't count as a value, since they may be unrelated f levels of Ce.", "Without the coupling, the valence edge isn't a threefold level that lies clear of the other bands, so it gets no split-off energy.", "The remaining notes are on the crystal's structure and ground state.", "In r²SCAN+rVV10, a gap as narrow as this crystal's is often half the real one, or less."]}, "run_times": {"this_property": ["r²SCAN single point (12 atoms, 40 k-points): 11 s on 4 vCPUs (Intel Xeon).", "r²SCAN single point (12 atoms, 140 k-points): 18 s on 16 vCPUs (Intel Xeon).", "r²SCAN single point with band energies, 2 runs (12 atoms, 75 k-points): 9 s (bands at 236 k-points) and 17 s (bands at 52 k-points) on 16 vCPUs.", "r²SCAN+SOC single point with band energies (12 atoms, 60 k-points, with a search for the band edges over many further k-points): 26 s on 16 vCPUs (Intel Xeon).", "Together these used 19 vCPU-minutes."]}}